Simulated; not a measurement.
{"formula": "C13H11ClCuN3", "space_group": "Cmc2_1", "property": "point defect", "of": {"defect": "S on Cl's site"}, "method": {"name": "r²SCAN+rVV10 supercell at one k-point, searched from several starting structures in PBEsol, corrected for its size, and set against HSE06's band edges", "program": "VASP 6.6.1, with our DFT code for the band edges and the permittivity, and pydefect 0.10.1 for the correction", "known_error": "Twenty-four acceptors' levels were 0.26 eV from measured ones on average, and mostly too deep; formation energies were 0.5 eV off for Schottky and Frenkel pairs, nearly all in halides, and a like calculation of neutral oxygen vacancies was 0.8 eV off."}, "notes": ["Charges from +1 to −1 were calculated, in a supercell of 116 atoms whose images lie 11.5 Å apart. There, at one mean-value k-point, away from Γ, VASP relaxed ten defect structures with PBEsol, and then, with r²SCAN+rVV10, the best at each charge that the defect held. A relaxation stops, often at its first step in the second functional, once it is predicted to gain under 4 meV more in the first or 8 meV in the second, and that gain is counted. One that runs out of steps may have up to 50 meV left. The size correction (after Kumagai and Oba) uses a static permittivity of 3.7 to 7.7 by axis.", "The remaining notes are on the crystal's structure and ground state.", "r²SCAN binds monovalent Cu in halides too weakly against divalent Cu and the metal, by 0.3 to 0.5 eV for each Cu atom in our tests against measurement. So it makes the real CuCl, CuBr and CuI unstable, and halides with less Cu too stable.", "r²SCAN+rVV10 puts Cu's and Ag's filled d levels too high, so such a compound's gap is typically 0.6 to 1.1 eV too narrow, and can close."], "caution": "Some of these results are doubtful; see the notes after them.", "structure": {"cell": {"a": 13.833, "b": 11.519, "c": 7.121}, "sites": [["Cu", "4a", 0, 0.1105, 0.0022], ["C", "4a", 0, 0.4906, 0.2332], ["C", "8b", 0.0852, 0.3202, 0.1176], ["C", "8b", 0.0874, 0.4351, 0.196], ["C", "8b", 0.1724, 0.263, 0.0785], ["C", "8b", 0.1789, 0.4867, 0.2321], ["C", "8b", 0.2371, 0.0699, 0.6915], ["C", "8b", 0.2392, 0.1837, 0.6115], ["N", "4a", 0, 0.2661, 0.0797], ["N", "8b", 0.1537, 0.2384, 0.5751], ["H", "4a", 0, 0.4219, 0.7903], ["H", "8b", 0.0964, 0.1861, 0.5489], ["H", "8b", 0.157, 0.3093, 0.4917], ["H", "8b", 0.1699, 0.1766, 0.0172], ["H", "8b", 0.1676, 0.0297, 0.7197], ["H", "8b", 0.1805, 0.4268, 0.7925], ["Cl", "4a", 0, 0.054, 0.3749]], "relaxed_in": "r²SCAN+rVV10", "starting_structure": "a measured one from the Crystallography Open Database"}, "values": {"host_band_gap_eV": 2.47, "stable_charges": [0, -1], "further_charges_may_be_stable": true, "transition_levels": [{"charges": "0/-1", "above_valence_band_eV": 1.71, "below_conduction_band_eV": 0.76}], "formation_energy_with_fermi_level_at_valence_band_top_eV": {"0": -0.02, "-1": 1.69}, "formation_energy_with_fermi_level_in_mid_gap_eV": -0.02, "growth_for_these_energies": {"chemical_potentials_from_elements_at_0_K_eV": {"S": -0.67, "Cl": -2.46}, "in_equilibrium_with": ["the phases into which the crystal would decompose, in its place", "elemental C", "elemental Cu", "solid CH₄ from the Materials Project", "solid NH₃ from the Materials Project", "solid NH₄Cl from the Materials Project", "solid Cu₃S₂ (structure by analogy)"]}, "unpaired_electrons": {"0": 1, "-1": 0}, "capture_of_a_carrier": {"charge_before": -1, "captures": "hole", "zero_phonon_line_eV": 1.71, "relaxation_energy_eV": 0.23, "mean_phonon_energy_meV": 80, "huang_rhys_factor": null, "classical_barrier_to_nonradiative_capture_eV": 2.45, "emission_peak_if_radiative_eV": 1.49, "emission_width_at_300_K_eV": 0.33}}, "ground_state": {"method": "r²SCAN+rVV10", "program": "our DFT code", "energy_above_hull_meV_per_atom": 166, "magnetic_order": "none"}, "notes_on_the_results": {"notes": ["Aligned by the mean electrostatic potential, HSE06's valence-band top lies 0.72 eV below r²SCAN+rVV10's, and its conduction-band bottom 0.25 eV above r²SCAN+rVV10's, whose gap is 1.51 eV with the supercell's settings. Unless it is said below, a deep level stays put while those edges move, so its depth changes by that edge's shift.", "At a charge of −1, it has 2 Cu at 2.08 to 2.18 Å and 2 H at 2.19 Å, where Cl had 1 Cu at 2.10 Å and 2 H at 2.37 Å. At a charge of 0, with one unpaired electron and 74% of the atoms' spin on two Cu and one S, it has 2 Cu at 2.07 to 2.20 Å and 2 H at 2.29 Å, where Cl had 1 Cu at 2.10 Å and 2 H at 2.37 Å.", "By these energies the crystal can't form from Cl₂, H₂ and N₂ at 1000 K and 1 bar (−1.20 eV for Cl, −0.71 eV for H and −1.03 eV for N), so, of the growths that its competing phases allow, the one that needs the least of those gases is taken, whether or not it is the best. These energies put the crystal 166 meV per atom above its competing phases of other formulas, so it is taken as level with them, which narrows the chemical potentials' range or fixes them.", "At a charge of −1 the defect can capture a hole from the valence-band top, which frees 1.71 eV. The atoms then move, by 2.2 amu^½ Å in mass-weighted distance, and give 0.23 eV to phonons, so the emission peaks at 1.49 eV. Of that relaxation, 0.10 eV is the correction for the cell's size, mostly for the ions' polarisation beyond it. The motion and its forces are only those within the cell. By the forces that set off that motion, the phonons' mean energy is 80 meV, and so the Huang–Rhys factor is 2.8. That makes the band 0.32 eV wide at half its height in the cold, and 0.33 eV at 300 K. The two states' parabolas cross 2.4 eV up, which is the classical barrier to capture without light. Any error in HSE06's gap passes into these energies. Stiff modes rule the phonons' mean energy, and far softer ones the atoms' motion, so that Huang–Rhys factor can't be trusted. The hole is taken from its band's edge, though by this method it first traps itself in this crystal, by 0.19 eV, which would lower the zero-phonon line by as much. In our tests in GaN, this method's emission peaks were 0.15 to 0.9 eV too low.", "A second hole may bond this S to a neighbouring anion, and the search began from few such forms, if any. In our runs most acceptors of this kind with so deep a level also had a stable positive charge, so one may have been missed here, with its level.", "With the Fermi level at the valence-band top, the formation energy is 1.17 eV at a charge of +1. By these runs that charge is never stable, and in a larger cell the defect may not keep it.", "With the Fermi level less than 0.78 eV below the conduction-band bottom its energy is below zero, so it would form until it had pushed the Fermi level back. No growth is in equilibrium with so unstable a crystal. Its own atoms' chemical potentials are on average 0.17 eV higher than those that are used, and one element's may be many times that, which would shift the formation energies, but not the levels. When neutral it costs about nothing, so it mixes freely with the host.", "Only the nearest neighbours are listed, so longer bonds may be left out. HSE06 often makes so wide a gap too narrow, by a few tenths of an eV or, in the widest, by over 2 eV, so levels may lie further from one edge or both than is given, and one just inside the true gap may be missed. The edges' error also passes into the formation energies of charged states, and of those with a shallow or localised carrier.", "The remaining notes are on the crystal's structure and ground state.", "Its volume ends 5% smaller than in the measured structure from which it began. The calculation leaves out thermal and zero-point expansion."]}, "run_times": {"this_property": ["Our DFT code, r²SCAN single point (58 atoms, 16 k-points): 22 s on 4 vCPUs (AMD EPYC).", "Our DFT code, r²SCAN single point (58 atoms, 64 k-points): 21 s on 16 vCPUs (AMD EPYC).", "Our DFT code, r²SCAN single point with band energies, 2 runs (58 atoms, 16 k-points): 21 s (bands at 23 k-points) and 37 s (bands at 47 k-points) on 16 vCPUs (AMD EPYC).", "Our DFT code, HSE06 single point with band energies (58 atoms, 36 k-points, bands at 3 k-points): 4.4 min on 32 vCPUs (Intel Xeon).", "Our DFT code, r²SCAN single point with band energies (58 atoms, 36 k-points, bands at 4 k-points): 17 s on 16 vCPUs (Intel Xeon).", "Our DFT code, r²SCAN DFPT Γ-point phonons, permittivity and Born charges with their ground state (58 atoms, 32 k-points, further k-points of its own for the field's response): 3.2 min on 16 vCPUs (Intel Xeon).", "pydefect, finite-size charge corrections, 11 runs: 2 to 4 s each on 4 vCPUs, summing to 27 s.", "Its runs, timed or not, include those on the perfect crystal, and any on an element, but not those behind its hull of competing phases."]}}